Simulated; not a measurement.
{"formula": "Na2O2", "space_group": "P-62m", "property": "relaxed structure and ground state", "method": {"name": "PBE", "program": "VASP 6.6.1", "in_general": "The crystal is relaxed with density functional theory in VASP, a plane-wave PAW code, using PBE, a GGA functional, with spin. DFT starts from a learned potential's guess (PET-MAD or PET-OMat) where that lies near the starting structure, and from the starting structure too where the guess goes far. A few collinear magnetic orders are tried wherever a moment survives, and the relaxation keeps the starting symmetry unless such an order lowers it. All this is at 0 K, for perfectly ordered crystals, without zero-point energy, spin–orbit coupling, a Hubbard U or long-range dispersion forces. VASP gives the energies, forces and stresses, and our own optimiser moves the atoms and the cell, with the stress corrected for the finite cutoff."}, "notes": ["Its formula, as written here, counts as 2 formula units."], "values": {"volume_Å3_per_atom": 12.84, "density_g_per_cm3": 2.52, "formation_energy_eV_per_atom": -1.056, "band_gap_eV": 1.8, "least_direct_gap_eV": 2.22, "magnetic_order": "none"}, "structure": {"cell": {"a": 6.282, "c": 4.509}, "sites": [["Na", "3f", 0.3003, 0, 0], ["Na", "3g", 0.6346, 0, 0.5], ["O", "2e", 0, 0, 0.33], ["O", "4h", "1/3", "2/3", 0.1719]], "relaxed_in": "PBE", "starting_structure": "a measured one from the Crystallography Open Database", "before_relaxation": {"space_group": "P-62m", "cell": {"a": 6.22, "c": 4.47}, "sites": [["Na", "3f", 0.276, 0, 0], ["Na", "3g", 0.634, 0, 0.5], ["O", "2e", 0, 0, 0.333], ["O", "4h", "1/3", "2/3", 0.167]]}}, "measured": ["Measured at an unlisted temperature: a = 6.220 Å and c = 4.470 Å (Tallman et al., Journal of the American Chemical Society 79, 2979, 1957; COD 4124685). The relaxed volume is 2.9% larger. In the measured cell, the relaxed fractional coordinates put every atom within 0.16 Å of its measured place."], "notes_on_the_results": {"notes": ["Relaxed Na₂O₂ (its formula unit is taken as NaO): space group P-62m, 12 atoms in the primitive cell, 12.84 Å³ per atom, 2.52 g/cm³", "Neighbours: Na1 has 6 O (4 at 2.34 and 2 at 2.40 Å). Na2 has 6 O (2 at 2.42 and 4 at 2.49 Å). O1 has 1 O at 1.53 Å and 6 Na (3 at 2.40 and 3 at 2.42 Å). O2 has 1 O at 1.55 Å and 6 Na (3 at 2.34 and 3 at 2.49 Å). The shortest Na–Na distance is 3.08 Å.", "DFT ends in this structure both from the starting structure and from a learned potential's guess.", "Formation energy: −1.056 eV per atom, from bcc Na (space group Im-3m) and O₂ molecules.", "Magnetism: no moments survive from a start with parallel spins.", "Band gap (PBE): 1.80 eV, indirect, from Γ to A. The least direct gap is 2.22 eV, at A."]}, "run_times": {"this_calculation": ["VASP, PBE single point, 3 runs (12 atoms): from 22 s to 29 s (both of those: 36 k-points, spin-polarised, light settings) on 16 vCPUs (AMD EPYC), summing to 77 s.", "The learned potential PET-OMat, finite-difference Hessian to precondition DFT's relaxation, 2 runs (12 atoms): 10 to 14 s each on 4 vCPUs (Intel Xeon).", "VASP, PBE relaxation, 2 runs (12 atoms, 36 k-points, 3 steps): 32 s each on 16 vCPUs (AMD EPYC).", "VASP, PBE single point with band energies (12 atoms, 80 k-points, bands at 89 k-points): 50 s on 16 vCPUs (AMD EPYC).", "Together these used 53 vCPU-minutes."]}}